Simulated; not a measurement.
{"formula": "FeCrSe4", "space_group": "C2/m", "property": "altermagnetism and spin splitting", "method": {"name": "r²SCAN+rVV10", "program": "dft", "known_error": "Its classing of a given order agreed with a second analysis for all 137 antiferromagnets in our tests, so it is as sure as the calculated order and structure."}, "notes": ["These values belong to the calculated collinear order, which may well not be the real one, and another order would have others.", "In the calculated order, spins are opposed in all of the Cr–Fe pairs at 3.36 Å and in none of the Cr–Cr pairs at 3.49 Å. The real crystal's pattern can be another.", "The remaining notes are on the crystal's structure and ground state.", "Without a U, r²SCAN+rVV10 can turn an insulating sulfide or selenide with moments into a metal, as r²SCAN did GaV₄S₈ in our tests, though most such metals had no gap in HSE06 either.", "r²SCAN+rVV10 can give a metal moments that are too large, or that the real one lacks, and can choose the wrong order."], "values": {"is_altermagnet": false, "largest_spin_moment_within_a_sphere_μB": 2.67}, "structure": {"cell": {"a": 11.394, "b": 7.092, "c": 8.145, "beta": 133.09}, "sites": [["Fe", "4i", 0.2367, 0, 0.4822], ["Cr", "4g", 0, 0.246, 0], ["Se", "4i", 0.0494, 0, 0.8339], ["Se", "4i", 0.468, 0, 0.1778], ["Se", "8j", 0.2087, 0.2493, 0.6594]], "relaxed_in": "r²SCAN+rVV10", "starting_structure": "a calculated one from the Alexandria database"}, "ground_state": {"method": "r²SCAN+rVV10", "program": "dft", "energy_above_hull_meV_per_atom": 46, "magnetic_order": "antiferromagnetic"}, "notes_on_the_results": {"notes": ["It isn't an altermagnet, since a translation takes one spin's atoms to the other's, which makes the two spins' bands the same at every k-point. None of the orders that were searched is one.", "The remaining notes are on the crystal's structure and ground state.", "The crystal's relaxation began in space group P2/m with 6 atoms in the primitive cell, and didn't keep that symmetry."]}}